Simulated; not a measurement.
{"subject": "Segregation of Ti in place of Si to the coincidence interface of C54 TiSi2(001) with N-terminated TiN(111)", "series": ["Guests in place of Si at the coincidence interface of C54 TiSi2(001) with N-terminated TiN(111), in which the guest changes", "Ti in place of Si at the interfaces of TiSi2 (C54), in which the other material or the faces that meet changes"], "method": "Plane-wave PAW r²SCAN, at a cutoff of 510 eV, with no spin–orbit coupling, zero-point energy or entropy. The periodic cell has 253 sites and one guest for every 1.38 nm² of the interface, 12.6 Å from its images. Its size is fixed, and its second interface, whose atoms are held, is 11.9 Å away across the TiSi2. The learned potential PET-MAD proposed forms at the interface from 114 starts. r²SCAN relaxed 8 of those forms, mostly the likeliest to be lowest. The perfect crystal, in a cell of 96 sites, was searched likewise. A guest beside a vacancy wasn't tried, and a large one may lie lower there. Nor was it tried on the sites of the TiN or inside that, where it may lie lower. Relaxations ran to 0.015 eV/Å, looser than the program's default, on 4 k-points with a Gaussian smearing of 0.25 eV. Each energy is a single point on 21 k-points, at a smearing of 0.15 eV, with a search for lower electronic states, extrapolated to no smearing. In those the program solves a few k-points and interpolates to the rest, which isn't its default, and the search's trials take a coarser mesh. The other cells' meshes are about as dense. The other methods are such single points on r²SCAN's lowest structures, scaled to their own volume of TiSi2: PBEsol (480 eV, lengths × 0.996) and RPBE (480 eV, lengths × 1.0114). Neighbours are an element's atoms up to 1.25 times as far as its nearest. A segregation energy is a form's energy less that of the guest's lowest form in the perfect crystal, so a negative one means that the interface binds it. Whether the guest would dissolve or precipitate isn't tested.", "known_errors": "In our tests on 6 cases at interfaces, twice the area moved the lowest segregation energy by 0.04 eV on average (8% of the mean size, and at most 0.11 eV), and the change in the work of separation by 0.07 eV on average (8% of the mean size, and at most 0.18 eV). Harder searches on other potentials found a form over 0.05 eV lower, in the bulk or at the interface, in none of 20 random cases, and on the faces in 4 of 20. None of those tests had a compound wire or SiO2. ", "lab_check": "Too few measurements could be compared to pass or fail our segregation energies at interfaces. Against the only one, a loosely measured enthalpy at Al's interface with Al₂O₃, r²SCAN bound the guest too weakly, by 57% of the measured size.", "clean_interface": {"method": "r²SCAN", "surface_cells_of_wire_and_partner": [7, 19], "angle_between_their_shortest_lattice_vectors_deg": 4.2, "wire_strain_percent": 0, "partner_principal_strains_percent": [-3.1, -3.6], "wire_thickness_A": 11.9, "partner_thickness_A": 9.1, "wire_atoms_in_a_full_layer": 21, "wire_atoms_added_at_the_interface": -6, "wires_outer_layers": [{"atoms": 15, "spacing_from_the_partners_first_layer_A": 1.25}], "pairs_across_the_interface": {"Si-N": {"shortest_A": 1.71, "within_2.18_A": {"pairs_per_nm2": 8.7, "mean_A": 1.79}}, "Si-Ti": {"shortest_A": 2.63, "within_3.25_A": {"pairs_per_nm2": 7.3, "mean_A": 2.9}}, "Ti-N": {"shortest_A": 1.96, "within_2.77_A": {"pairs_per_nm2": 17.4, "mean_A": 2.04}}, "Ti-Ti": {"shortest_A": 2.81, "within_3.84_A": {"pairs_per_nm2": 17.4, "mean_A": 2.94}}}, "parted_face": "The faces keep the interface's own arrangement or number of atoms, so they aren't both perfect.", "work_of_adhesion_against_a_perfect_face_J_m2": 3.46, "work_of_parting_one_layer_within_the_wire_J_m2": 2.88, "doubts": ["Some of these results are doubtful; see the notes after them."], "found_by": "learned potentials' searches over translations and the number of the wire's formula units, with the lowest forms relaxed in r²SCAN. The orientation and termination were chosen, and the interface was kept sharp.", "antisites": "The clean interface already has Ti on a site of the crystal's Si (0.5 Å from the plane) and Si on sites of the crystal's Ti (2.7 to 3.0 Å from the plane). Sites here are named by their atoms in the clean cell. So a guest or vacancy in such an atom's place is really on the other sublattice, and its binding includes that antisite's removal, while the other element in its place restores the crystal's order.", "notes_on_the_results": {"doubts": ["At this strain the bare N-terminated face is metastable. "]}}, "in_the_perfect_crystal": [{"form": "in place of Si", "r²SCAN": {"site_without_the_guest": {"neighbours": "5 Si at a mean 2.66 Å and 5 Ti at a mean 2.67 Å", "Voronoi_volume_A3": 13.9}, "guest_to_neighbours_A": {"Si": [2.6, 2.61, 2.71, 2.71, 2.74, 3.05, 3.05, 3.19, 3.19], "Ti": [2.62, 2.62, 2.77, 2.82, 2.83]}, "guest_Voronoi_volume_A3": 14.4, "largest_move_of_the_host_A": 0.1, "guest_Bader_charge_e": 1.01, "guest_Hirshfeld_moment_muB": 0.0}, "PBEsol": {"guest_Hirshfeld_moment_muB": 0.0}, "RPBE": {"guest_Hirshfeld_moment_muB": 0.0}}], "at_the_interface": [{"form": "in place of Si, 0.6 Å from the plane", "such_places_per_nm2": 0.73, "r²SCAN": {"site_without_the_guest": {"neighbours": "2 N at a mean 1.79 Å", "Voronoi_volume_A3": 12.9}, "guest_off_that_site_A": 0.63, "guest_to_neighbours_A": {"N": [1.96, 2.0, 2.14], "Si": [2.67, 2.98, 3.01, 3.31]}, "guest_Voronoi_volume_A3": 13.4, "largest_move_of_the_host_A": 0.27, "guest_Bader_charge_e": 1.6, "guest_Hirshfeld_moment_muB": 0.0, "segregation_energy_eV": -3.57}, "PBEsol": {"guest_Hirshfeld_moment_muB": 0.0}, "RPBE": {"guest_Hirshfeld_moment_muB": 0.0}}, {"form": "off its site, 0.6 Å from the plane, with one Si site left empty 2.1 Å away", "such_places_per_nm2": 0.73, "r²SCAN": {"site_without_the_guest": {"neighbours": "2 N at a mean 1.81 Å", "Voronoi_volume_A3": 12.2}, "guest_off_that_site_A": 2.11, "guest_to_neighbours_A": {"N": [2.02, 2.06, 2.09], "Si": [2.5, 2.96, 3.02, 3.04]}, "guest_Voronoi_volume_A3": 13.7, "largest_move_of_the_host_A": 0.42, "guest_Bader_charge_e": 1.6, "guest_Hirshfeld_moment_muB": 0.0, "segregation_energy_eV": -3.33}}, {"form": "off its site, 0.7 Å from the plane, with one Si site left empty 3.1 Å away", "such_places_per_nm2": 0.73, "r²SCAN": {"site_without_the_guest": {"neighbours": "6 Si at a mean 2.63 Å and 3 Ti at a mean 2.67 Å", "Voronoi_volume_A3": 14.6}, "guest_off_that_site_A": 3.15, "guest_to_neighbours_A": {"N": [2.06, 2.1, 2.15], "Si": [2.47, 2.83, 2.85, 2.86, 2.96]}, "guest_Voronoi_volume_A3": 13.3, "largest_move_of_the_host_A": 0.75, "guest_Bader_charge_e": 1.52, "guest_Hirshfeld_moment_muB": 0.0, "segregation_energy_eV": -3.27}}, {"form": "off its site, 0.5 Å from the plane, with one Si site left empty 1.6 Å away", "such_places_per_nm2": 0.73, "r²SCAN": {"site_without_the_guest": {"neighbours": "1 N at a mean 1.74 Å and 4 Si at a mean 2.55 Å", "Voronoi_volume_A3": 13.7}, "guest_off_that_site_A": 1.58, "guest_to_neighbours_A": {"N": [2.0, 2.0, 2.02], "Si": [2.45, 2.79]}, "guest_Voronoi_volume_A3": 12.6, "largest_move_of_the_host_A": 1.22, "guest_Bader_charge_e": 1.54, "guest_Hirshfeld_moment_muB": 0.0, "segregation_energy_eV": -3.1}}, {"form": "off its site, 0.5 Å from the plane, with one Si site left empty 1.6 Å away", "such_places_per_nm2": 0.73, "r²SCAN": {"site_without_the_guest": {"neighbours": "1 N at a mean 1.73 Å and 3 Si at a mean 2.45 Å", "Voronoi_volume_A3": 13.7}, "guest_off_that_site_A": 1.55, "guest_to_neighbours_A": {"N": [1.95, 2.04, 2.07], "Si": [2.58, 2.61, 2.7, 2.9]}, "guest_Voronoi_volume_A3": 12.4, "largest_move_of_the_host_A": 1.73, "guest_Bader_charge_e": 1.58, "guest_Hirshfeld_moment_muB": 0.0, "segregation_energy_eV": -3.09}}, {"form": "in place of Si, 0.6 Å from the plane (the tightest site)", "such_places_per_nm2": 0.73, "r²SCAN": {"site_without_the_guest": {"neighbours": "2 N at a mean 1.79 Å", "Voronoi_volume_A3": 11.6}, "guest_off_that_site_A": 0.61, "guest_to_neighbours_A": {"N": [1.97, 2.03, 2.36], "Si": [2.52, 2.54, 2.66, 3.0, 3.08], "Ti": [2.62, 2.9, 3.03]}, "guest_Voronoi_volume_A3": 12.9, "largest_move_of_the_host_A": 0.35, "guest_Bader_charge_e": 1.54, "guest_Hirshfeld_moment_muB": 0.0, "segregation_energy_eV": -2.86}}, {"form": "in place of Si, 3.0 Å from the plane (the roomiest site)", "such_places_per_nm2": 0.73, "r²SCAN": {"site_without_the_guest": {"neighbours": "5 Si at a mean 2.61 Å and 4 Ti at a mean 2.95 Å", "Voronoi_volume_A3": 16.6}, "guest_to_neighbours_A": {"Si": [2.48, 2.54, 2.6, 2.61, 2.66, 2.74, 2.82, 2.83], "Ti": [2.77, 2.96, 2.99, 3.29]}, "guest_Voronoi_volume_A3": 14.7, "largest_move_of_the_host_A": 1.18, "guest_Bader_charge_e": 1.1, "guest_Hirshfeld_moment_muB": 0.0, "segregation_energy_eV": -2.75}}], "lowest_form": {"segregation_energy_eV": {"r²SCAN": -3.57, "PBEsol": -3.51, "RPBE": -3.31}, "agreement": "The methods agree on the sign. In r²SCAN, PBEsol and RPBE the interface binds the guest. They span 0.26 eV, or 7% of the largest."}, "cohesion": {"method": "The cell is parted between its two materials by 13 Å of vacuum, with a dipole correction, and relaxed. The change in the work of separation is the guest's energy on the faces less that in its lowest form at the interface (Rice and Wang's measure), so a positive one strengthens it and a negative one embrittles it. This is ideal brittle parting, with no plasticity, and it matters only as far as the guest gathers there. r²SCAN relaxed 7 of the potential's forms on the faces. The two materials stay joined at the cell's second interface.", "lab_check": "This sort missed its lab check, of the sign of a guest's effect on adhesion. With the guest in the lowest form that counted on either face, r²SCAN (in some cases r²SCAN+rVV10) had the right sign in 12 of 13 cases where it lowers a measured adhesion, and in 6 of 11 where it raises one (3 of 11 before we found values on oxides' faces unsound, and stopped counting them). With the guest kept on the wire's face those were 9 of 13 and 9 of 11. Most of the measurements are loose, and a bare face can be far more reactive than a real one.", "doubts": ["Some of these results are doubtful; see the notes after them."], "with_the_guest_on_the_face_of_the_wire": {"form": "in place of Si, 3.1 Å beneath the outermost plane of the face of TiSi2", "r²SCAN": {"site_without_the_guest": {"neighbours": "3 Si at a mean 2.53 Å and 4 Ti at a mean 2.80 Å"}, "guest_off_that_site_A": 1.11, "guest_to_neighbours_A": {"Si": [2.49, 2.56, 2.59, 2.63, 2.75, 3.04], "Ti": [2.79, 2.97, 2.98, 3.11, 3.26]}, "guest_Voronoi_volume_A3": 18.9, "largest_move_of_the_host_A": 0.77, "guest_Bader_charge_e": 1.09, "guest_Hirshfeld_moment_muB": 0.16, "change_in_work_function_eV": -0.01, "segregation_energy_eV": -1.78}, "PBEsol": {"guest_Hirshfeld_moment_muB": 0.0}, "RPBE": {"guest_Hirshfeld_moment_muB": 0.0}, "change_in_work_of_separation_eV_per_guest": {"r²SCAN": 1.79, "PBEsol": 1.71, "RPBE": 1.65}}, "with_the_guest_on_the_face_of_the_other_material": {"form": "1.1 Å beyond the outermost plane of the face of TiN, with one Si site left empty on the other face", "r²SCAN": {"site_without_the_guest": {"neighbours": "3 Si at a mean 2.46 Å and 2 Ti at a mean 2.71 Å"}, "guest_to_neighbours_A": {"N": [1.83, 1.83, 1.84]}, "largest_move_of_the_host_A": 1.03, "guest_Bader_charge_e": 1.91, "guest_Hirshfeld_moment_muB": 0.0, "change_in_work_function_eV": -1.88}, "PBEsol": {"guest_Hirshfeld_moment_muB": 0.0}, "RPBE": {"guest_Hirshfeld_moment_muB": 0.0}}, "notes_on_the_results": {"doubts": ["Relaxed again without the guest, the host of the form on the TiSi2 ends in another form, 0.29 eV below the clean parted cell in r²SCAN. The guest's energies there count from that host. If it takes that form only once the guest has gone, they're too high by as much.", "In r²SCAN and RPBE, on the faces, the cell without the guest is magnetic, which may be an artefact.", "The clean TiSi2 parts more easily within itself, so this isn't where the joint would break, and its own atoms may also gain by staying on the other face.", "So its faces are metastable, and the value of a guest that disturbs them is unsure by up to about 3.9 eV."]}}, "structure": {"about": "The lowest form at the interface, relaxed in r²SCAN, in Å, from the guest outwards. The interface is normal to z.", "cell": [[11.873, 4.132, 0.0], [2.315, 12.397, 0.0], [0.306, 0.094, 21.004]], "atoms": "Ti 0.00 0.00 0.00; N 1.30 -0.73 1.27; N -1.53 -0.49 1.18; N 0.10 1.85 1.08; Si 0.90 1.12 -2.25; Ti -0.17 -1.45 2.42; Ti 0.21 -1.70 -2.39; Ti 1.52 0.96 2.33; Si -2.03 -0.41 -2.14; Ti -1.33 1.18 2.42; Si -0.48 -2.94 -0.38; Ti -2.98 0.45 0.04; Ti 1.63 2.56 -0.05; Ti -1.39 2.93 -0.03; Si 2.54 -0.82 -1.95; N -0.29 -3.14 1.32; N 3.02 1.69 1.15; N -2.76 2.08 1.18; N 0.00 0.23 3.67; Ti 2.67 -1.60 2.40; Ti -2.91 -1.24 2.50; Si 0.09 3.50 -2.11; Si -2.35 2.27 -2.48; Si 3.56 -2.09 -0.09; Ti 0.29 3.54 2.36; Si -2.25 -3.02 -2.04; N 2.66 -3.37 0.83; Si 0.20 -0.36 -4.46; N -3.22 -2.88 1.27; N 4.22 -1.02 1.17; N 1.24 -2.40 3.65; Si 3.15 2.49 -2.15; N -4.35 -0.39 1.28; N -1.62 -2.21 3.71; N 2.85 0.01 3.65; N -2.85 0.44 3.68; Si 2.48 -3.16 -2.46; N -1.12 4.47 1.19; N 1.77 4.30 1.06; N 1.60 2.61 3.67; N -1.25 2.84 3.65; Si 0.41 -4.32 -2.07; Si -4.42 -1.92 0.34; Ti 1.10 -4.07 2.45; Ti -1.79 -3.89 2.39; Ti 0.08 2.36 -4.37; Ti 4.32 0.72 2.38; Si -2.28 0.84 -4.38; Ti -4.21 1.37 2.41; Si 1.85 -4.70 -0.10; Si 2.42 1.09 -4.31; Ti 1.35 -0.74 4.88; Ti -2.20 -1.76 -4.29; Ti 4.55 2.38 0.06; Ti -2.62 3.74 2.38; Si -4.64 0.90 -2.10; Ti 3.09 3.38 2.44; Ti -1.51 -0.51 4.97; Ti 0.31 5.26 -0.13; Ti 0.11 1.91 4.92; Ti -4.57 -1.76 -2.11; Ti 2.57 -1.70 -4.46; Si 0.18 -3.13 -4.44; Si 4.97 0.86 -2.12; Ti -3.20 -4.53 -0.03; Ti 4.89 -1.85 -2.23; Ti -0.25 -3.11 4.91; N -1.88 -5.51 1.13; Ti 2.99 1.69 4.89; Si 2.19 5.13 -2.17; Ti -2.77 2.10 4.93; N -0.38 -4.80 3.65; Ti 3.41 5.01 0.04; N 4.12 -2.61 3.63; N -4.49 -1.96 3.73; Si -2.23 3.86 -4.33; Si 2.47 3.76 -4.30; N 4.48 2.39 3.67; N 4.65 4.04 1.22; Si -4.59 -0.38 -4.30; N -4.15 3.05 3.66; N -0.12 -1.47 6.18; Ti 4.04 -4.28 2.41; N 0.34 5.22 3.64; N 1.49 0.96 6.13; N -1.37 1.16 6.16; Ti -4.66 -3.64 2.54; Ti 2.63 -3.35 4.91; Si -2.05 -4.31 -4.42; Si -2.09 -5.68 -2.49; Ti -3.11 -2.91 4.98; Ti 4.26 -0.97 4.89; Si 0.01 4.99 -4.31; Ti -4.37 -0.30 4.94; Si 4.97 -0.35 -4.34; N -5.91 -2.68 1.20; Ti -1.06 0.29 -6.52; Ti 1.78 5.97 2.31; Ti -4.60 2.35 -4.28; N -3.25 -4.59 3.69; Si 5.11 3.92 -2.05; Ti 1.73 4.30 4.94; Ti -1.16 4.50 4.93; Si 1.28 -1.07 -6.59; Si -4.68 -4.42 -2.17; Si 2.59 -4.51 -4.46; Ti 4.84 2.37 -4.24; Si 1.33 1.68 -6.52; N 2.75 -1.68 6.10; N 3.21 5.02 3.66; N -2.99 -1.24 6.21; Si -1.00 -2.44 -6.53; Si -4.62 -3.16 -4.28; N 0.23 3.57 6.18; N -4.73 -5.24 1.23; Ti 5.96 3.15 2.47; Si -1.14 3.02 -6.43; Si 4.90 -3.12 -4.41; Ti 0.01 0.18 7.39; Si -3.51 -1.10 -6.45; Ti 3.68 0.29 -6.46; N 1.14 -4.09 6.12; Si -3.42 1.69 -6.47; N -1.75 -3.86 6.20; Ti -3.41 -6.27 2.35; Ti -6.08 -4.43 0.05; N 4.36 0.74 6.13; N 3.42 6.71 1.17; N -4.26 1.38 6.17; Ti -1.85 -5.53 4.96; N 3.09 3.35 6.17; N -2.65 3.79 6.16; Ti 1.35 -3.81 -6.57; Ti 4.76 5.69 2.44; Ti 5.87 1.45 4.95; Ti 1.29 -2.43 7.35; Ti 2.86 -0.01 7.32; Ti 4.61 4.06 4.97; Ti 1.28 4.45 -6.44; Ti -1.59 -2.19 7.48; Si 3.76 -2.43 -6.58; Ti -2.84 0.44 7.43; Si 3.62 3.04 -6.45; Ti -1.28 2.82 7.42; Ti 1.60 2.60 7.44; Si -4.28 -6.77 -1.62; Si 4.77 5.06 -4.32; Ti 2.47 6.54 -4.28; Ti -3.43 -3.80 -6.46; N -6.15 -4.35 3.69; Ti 4.80 6.53 -2.25; Si -1.06 -5.23 -6.50; N 4.01 -4.28 6.13; N -4.63 -3.61 6.21; Ti -3.44 4.42 -6.47; Ti -4.56 -5.93 -4.21; N 6.13 4.78 3.69; Ti -4.74 -5.29 4.98; N 0.11 1.81 8.51; N 1.47 -0.74 8.57; N 1.83 5.94 6.19; Si -1.01 1.74 -8.55; Ti -0.39 -4.78 7.37; N -1.43 -0.57 8.67; Si -1.12 -1.15 -8.68; Ti 4.11 -2.61 7.42; Ti 1.36 0.33 -8.77; Ti -4.49 -1.93 7.44; Ti 3.34 6.65 4.89; Ti 4.47 2.42 7.41; Ti -6.21 -6.03 2.43; Si -5.78 -2.43 -6.45; Ti -4.17 3.06 7.39; N 6.27 6.44 1.30; Si 1.33 -2.35 -8.69; N 2.98 1.63 8.46; Ti 0.29 5.23 7.48; N 6.00 3.12 6.18; N -2.77 2.09 8.48; Si 1.32 3.07 -8.55; Si 6.51 6.49 -0.39; N -0.11 -3.20 8.65; N -4.85 -6.97 3.69; Ti -3.46 0.28 -8.66; Ti -3.27 -4.55 7.48; N -3.36 -6.23 6.21; Si 3.71 1.72 -8.54; Si 3.71 5.86 -6.48; Ti 3.23 5.01 7.42; Si 3.68 -1.10 -8.72; N 2.63 -3.38 8.54; N 4.84 7.40 3.65; Si -3.41 -2.38 -8.61; N 4.13 -0.86 8.64; Ti -1.09 -3.86 -8.75; N 4.70 5.72 6.16; Ti -1.04 4.44 -8.50; N -3.08 -2.80 8.73; Si -3.50 2.99 -8.57; N -4.37 -0.18 8.69; Si -3.35 -6.55 -6.38; Ti 6.05 4.42 -6.43; N -1.28 4.45 8.72; Si -6.10 -7.76 -0.44; N -6.35 -7.68 1.28; Ti 0.34 -1.62 10.00; Si -5.78 -5.26 -6.46; N 1.72 4.26 9.09; Si 1.31 -5.22 -8.65; Ti 6.20 6.45 4.89; Ti 3.71 -3.86 -8.70; N -1.83 -5.52 8.50; Si 2.80 -0.48 9.92; Si 0.34 1.41 10.24; Ti 3.66 4.46 -8.65; Si 1.36 5.80 -8.59; Si -1.72 -0.02 10.32; Si -3.47 -5.29 -8.45; N 4.61 4.08 8.57; N 5.89 1.49 8.63; Ti -6.16 -4.31 7.45; N -6.26 -6.01 6.20; Ti 6.11 4.81 7.38; Ti -1.94 2.54 10.24; Si 6.89 8.01 -2.32; Ti 2.82 2.47 10.22; Si 5.98 3.02 -8.58; Si 0.32 -4.31 10.01; Si 2.72 -3.01 10.26; Ti -6.36 -7.68 4.91; Si -4.40 0.94 10.17; Si -2.48 -3.35 10.31; Si 0.50 3.79 10.45; Ti -5.81 -3.85 -8.68; N -4.86 -5.22 8.62; Ti -4.41 -1.70 10.18; Ti -4.90 -6.95 7.45; Si 6.04 7.14 -6.50; Ti 5.26 -1.83 10.03; Ti 4.85 7.40 7.37; Si 5.19 1.35 10.26; Si -1.81 5.10 10.35; N 3.31 6.65 9.05; Si -4.23 3.78 10.25; Si 2.76 5.30 10.22; Si 6.12 5.82 -8.59; Ti -1.98 -5.82 10.39; Si 5.13 3.85 10.27; Si -4.32 -4.91 10.31; Si -5.78 -6.61 -8.61; N 6.22 6.48 8.46; Ti 5.25 6.57 10.19; N -6.43 -7.67 8.68"}, "run_times": ["relaxations with the learned potential PET-MAD, which propose the guest's sites, 3 runs (96 to 253 atoms): 223 to 1,227 s each on 16 vCPUs (AMD EPYC, Intel Xeon).", "r²SCAN relaxation, 2 runs (96 atoms): 71 to 132 s each on 8 vCPUs (AMD EPYC).", "r²SCAN single point, with a search for lower electronic states, in the DFT code, 2 runs (96 atoms): 318 to 568 s each on 8 vCPUs (AMD EPYC, Intel Xeon).", "PBEsol stresses of the perfect crystal, for its lattice, in the DFT code (6 atoms): 76 s on 16 vCPUs (AMD EPYC).", "PBEsol single point, with a search for lower electronic states, in the DFT code, 2 runs (96 atoms): 182 to 204 s each on 8 vCPUs (AMD EPYC).", "RPBE stresses of the perfect crystal, for its lattice, in the DFT code (6 atoms): 59 s on 16 vCPUs (AMD EPYC).", "RPBE single point, with a search for lower electronic states, in the DFT code, 2 runs (96 atoms): 148 to 253 s each on 8 vCPUs (AMD EPYC).", "r²SCAN relaxation, 26 runs (253 atoms): 18 to 79 s each on one H100.", "r²SCAN single point, with a search for lower electronic states, in the DFT code, 8 runs (253 atoms): 796 to 2,923 s each on 32 vCPUs (AMD EPYC, Intel Xeon).", "r²SCAN relaxation, 4 runs (253 atoms): 904 to 1,426 s each on 16 vCPUs (Intel Xeon).", "PBEsol single point, with a search for lower electronic states, in the DFT code, 2 runs (253 atoms): 449 to 901 s each on 32 vCPUs (AMD EPYC, Intel Xeon).", "RPBE single point, with a search for lower electronic states, in the DFT code, 2 runs (253 atoms): 505 to 563 s each on 32 vCPUs (AMD EPYC).", "r²SCAN single point, with a search for lower electronic states, in the DFT code, in which at least one calculation stopped for want of memory (253 atoms): 2,854 s on 32 vCPUs (Intel Xeon).", "r²SCAN single point, with a search for lower electronic states, in the DFT code, 4 runs (253 atoms): 102 to 224 s each on one H100.", "PBEsol single point, with a search for lower electronic states, in the DFT code, 4 runs (253 atoms): 57 to 81 s each on one H100.", "RPBE single point, with a search for lower electronic states, in the DFT code, 4 runs (253 atoms): 65 to 83 s each on one H100."]}